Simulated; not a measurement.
{"formula": "Rb2NaAl6F21", "space_group": "C2", "property": "relaxed structure and formation energy", "method": {"name": "r²SCAN", "program": "dft", "known_error": "On oxides and halides in our tests, it missed measured formation enthalpies by 0.07 eV per atom and volumes by 1% on average. Its competing phases and elements may have used any of our builds. Put on one zero, their energies agreed within 0.13 meV per atom in nine of ten, but about one magnetic run in fifty ended in another state."}, "notes": ["The hull is built from a list of measured and predicted phases of these elements, in the same method. Most of those were relaxed by a learned potential and then loosely by DFT, which in a few left the potential's cell as it was.", "A label such as Al1 counts that element's sites, in the structure's order.", "The formation energy is relative to bcc Rb, bcc Na, fcc Al and F₂ molecules.", "Our list of phases has no other structure of this formula, so none was compared.", "The gap of a halide in r²SCAN is typically 25 to 35% too narrow, by our tests."], "structure": {"cell": {"a": 12.044, "b": 6.976, "c": 10.148, "beta": 113.19}, "sites": [["Rb", "4c", 0.1369, 0, 0.9066], ["Na", "2a", 0, 0.4787, 0], ["Al", "4c", 0.0635, 0.4653, 0.6909], ["Al", "4c", 0.1867, 0.7162, 0.3069], ["Al", "4c", 0.1867, 0.2156, 0.3099], ["F", "2b", 0, 0.5127, 0.5], ["F", "4c", 0.0347, 0.6492, 0.2863], ["F", "4c", 0.0525, 0.2841, 0.3395], ["F", "4c", 0.1076, 0.224, 0.1252], ["F", "4c", 0.1231, 0.4226, 0.8757], ["F", "4c", 0.1454, 0.9649, 0.3118], ["F", "4c", 0.1401, 0.7172, 0.12], ["F", "4c", 0.1603, 0.2835, 0.6642], ["F", "4c", 0.1754, 0.6498, 0.7119], ["F", "4c", 0.2305, 0.7047, 0.4989], ["F", "4c", 0.2308, 0.4658, 0.3133]], "relaxed_in": "r²SCAN", "before_relaxation": {"source": "a calculated one from the Open Quantum Materials Database", "space_group": "C2", "cell": {"a": 11.807, "b": 6.854, "c": 9.706, "beta": 113.69}, "sites": [["Rb", "4c", 0.1344, 0, 0.8978], ["Na", "2a", 0, 0.4963, 0], ["Al", "4c", 0.0654, 0.4705, 0.6962], ["Al", "4c", 0.185, 0.7224, 0.3003], ["Al", "4c", 0.1859, 0.22, 0.3068], ["F", "2b", 0, 0.5485, 0.5], ["F", "4c", 0.0269, 0.6529, 0.2609], ["F", "4c", 0.0568, 0.2911, 0.3512], ["F", "4c", 0.0976, 0.2268, 0.1157], ["F", "4c", 0.1297, 0.4057, 0.8865], ["F", "4c", 0.1384, 0.9697, 0.3116], ["F", "4c", 0.1454, 0.7304, 0.1062], ["F", "4c", 0.1565, 0.2902, 0.6511], ["F", "4c", 0.1814, 0.6568, 0.733], ["F", "4c", 0.216, 0.7001, 0.4976], ["F", "4c", 0.2351, 0.4712, 0.3088]]}}, "values": {"formation_energy_eV_per_atom": -3.74, "energy_above_hull_meV_per_atom": 1, "cohesive_energy_eV_per_atom": 5.16, "band_gap_eV": 8.22, "gap_is_direct": true, "least_direct_gap_eV": 8.22, "density_g_per_cm3": 3.2, "volume_Å3_per_atom": 13.06, "magnetic_order": "none", "dimensions_of_bonding": 3, "is_polar": true, "nearest_neighbours_Å": {"Al–F": 1.74, "Na–F": 2.27, "Rb–F": 2.85}, "neighbours": {"Rb": "12 F at 2.85 to 3.30 Å [3 more F at 3.75 to 3.79 Å]", "Na": "6 F (2 at 2.27, 2 at 2.33 and 2 at 2.34 Å) [NaF₆ octahedron, angles 77 to 109°; 2 more F at 3.01 Å]", "Al1, Al2 and Al3": "6 F at 1.74 to 1.82 Å [AlF₆ octahedron]", "F1 and F10": "2 Al at 1.80 to 1.81 Å (159 to 164° apart)", "F2, F3, F6, F8, F9 and F11": "2 Al at 1.81 to 1.82 Å (146 to 147° apart) and 1 Rb at 3.22 to 3.30 Å", "F4": "1 Al at 1.74 Å, 1 Na at 2.27 Å and 2 Rb at 2.85 and 3.24 Å", "F5 and F7": "1 Al at 1.75 Å, 1 Na at 2.33 to 2.34 Å and 2 Rb at 2.92 to 3.19 Å"}, "shortest_distances_of_other_pairs_Å": {"Na–Al": 3.46, "Al–Al": 3.47, "Rb–Al": 3.82, "Rb–Na": 4.0}, "lowest_mixture_of_other_formulas": [{"formula": "Rb2NaAl3F12", "space_group": "P2_1/m", "share_of_atoms": 0.6, "formation_energy_eV_per_atom": -3.655, "structure_is_from": "the Materials Project"}, {"formula": "AlF3", "space_group": "R-3c", "share_of_atoms": 0.4, "formation_energy_eV_per_atom": -3.87, "structure_is_from": "the Materials Project"}], "energy_above_that_mixture_meV_per_atom": 1}, "measured": ["Measured at an unlisted temperature: a = 12.075 Å, b = 6.972 Å, c = 10.214 Å and β = 113.20° (European Journal of Solid State Inorganic Chemistry 26, 281, 1989; COD 1000082). The relaxed volume is 0.8% smaller. In the measured cell, the relaxed fractional coordinates put every atom within 0.23 Å of its measured place.", "Measured: volume 13.17 Å³/atom (diffraction)."], "notes_on_the_results": {"notes": ["DFT reaches this structure both by itself and after a learned potential has taken the relaxation's first steps. No distortion of lower symmetry was looked for, except any that an order of spins or orbitals brings, so the crystal may be unstable against one.", "Through its 6 F, Na shares corners with 6 Al. Through its 6 F, each Al shares corners with 1 Na and 5 Al (Al–F–Al 146 to 164°). That count leaves out Rb.", "The relaxed crystal is itself among the listed phases, one from the Materials Project, and the Materials Project or the COD lists a sample in its space group.", "No moments survive from a start with parallel spins.", "The band gap is direct, at Γ."]}, "run_times": {"relaxation_and_ground_state": ["The learned potential PET-MAD, first guess at the structure, which DFT may not use (30 atoms): 14 s on 4 vCPUs (Intel Xeon).", "r²SCAN single point, 3 runs (30 atoms): from 9 s (24 k-points, spin-polarised) to 26 s (30 k-points, spin-polarised) on 16 vCPUs (Intel Xeon), summing to 48 s.", "r²SCAN relaxation, 2 runs (30 atoms): 9 s (18 k-points, 5 steps) and 14 s (24 k-points, 4 steps) on 16 vCPUs (Intel Xeon).", "r²SCAN single point with band energies, 2 runs (30 atoms, 24 k-points): 14 s (bands at 22 k-points) and 19 s (bands at 61 k-points) on 16 vCPUs (Intel Xeon).", "Together these used 29 vCPU-minutes."]}}